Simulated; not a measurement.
{"material": "amorphous Sr₀.₆Ti₀.₄O₁.₄ on 4H-SiC", "family": "amorphous insulators on GaN and silicon carbide", "design": {"channel": "4H-SiC", "host": "Sr", "guest": "Ti", "share": 0.4, "nitrogen": 0}, "what": "one periodic stack of amorphous Sr₀.₆Ti₀.₄O₁.₄ and 4H-SiC(0001), with two interfaces", "formula": "Sr24Ti16C120H24O68Si120", "method": "Quenched from the melt with the learned potential PET-MAD, and partly relaxed in r²SCAN with the channel's inner planes held. The barriers use this stack's line-up, HSE06 edges for the channel, and dielectric-dependent PBE0 edges for the vibrating glass. The channel is two mirrored halves, whose backs are capped with hydrogen and face each other across a gap.", "check_against_measurements": {"summary": "Barriers for holes were compared with 18 photoemission values from three groups, mostly of simple oxides on GaN. A change of insulator within one group's values was 0.63 eV off, against 1.03 eV for predicting no change, but among the metal oxides alone it was hardly better than predicting no change. Barriers for electrons failed the same check (1.6 eV off, no better than no change), and oxynitrides, the interface's own dipole and the other properties are unchecked.", "properties": {"barrier for holes": {"bar": "missed, with an error in a change of 0.63 eV, where 0.5 was allowed and predicting no change gives 1.03", "least_change_taken_as_resolved": "0.65 eV"}}, "failed": {"barrier for electrons": "an error in a change of 1.63 eV, against a bar of 0.50 and 1.60 for predicting no change"}}, "known_limit": "Against 12 measured cases on GaN and SiC, ten of this method's conduction edges were within about 0.8 eV, as often high as low. MgO's was about 3 eV too low, and that of an oxide of Al and Ti 1.5 eV too high. So a change in the barrier for electrons between insulators was no better than predicting none.", "caveats": ["By our own rule, a cell is partly crystallised if its cations' strongest Bragg peak is over half a perfect crystal's. Glassy ones have 0.15 to 0.4 of it, and some lie between.", "The hybrid's gaps of these glasses can miss those of real films by about 2 eV either way. Silica's is 9.9 eV against a measured 8.9 (Afanas'ev and Stesmans, 2000), and MgO's barriers on GaN are 2.3 eV for holes and 0.1 for electrons, against a measured 1.2 and 2.8 (Supardan and colleagues, 2019)."], "quench_ps": 13.8, "partly_crystallised": false, "strongest_bragg_peak_of_the_cations": 0.327, "barriers_ev": {"electrons": -0.242, "holes": 2.942}, "r2scan_gap_at_one_k_point_ev": 1.643, "largest_force_left_ev_angstrom": 0.076, "structure_from_learned_potential": {"lattice_angstrom": [[9.228, 5.328, 0.0], [-9.228, 5.328, 0.0], [0.0, 0.0, 47.388]], "sites_fractional": [["Si", 0.0016, 0.4991, 0.5698], ["Si", 0.1556, 0.823, 0.5794], ["Si", 0.0048, 0.0024, 0.5806], ["Si", 0.1655, 0.3338, 0.5797], ["Si", 0.3379, 0.6704, 0.5806], ["Si", 0.3359, 0.1741, 0.5776], ["Si", 0.5011, 0.5006, 0.5783], ["Si", 0.6696, 0.8332, 0.58], ["Si", 0.4906, 0.0015, 0.5806], ["Si", 0.6652, 0.3305, 0.5776], ["Si", 0.83, 0.6708, 0.5782], ["Si", 0.8217, 0.1604, 0.579], ["C", 0.1696, 0.6657, 0.5645], ["C", 0.324, 0.9972, 0.5659], ["C", 0.1672, 0.1701, 0.5652], ["C", 0.3336, 0.501, 0.5661], ["C", 0.5021, 0.8373, 0.5667], ["C", 0.5037, 0.3371, 0.564], ["C", 0.6639, 0.6666, 0.5646], ["C", 0.8349, 0.9997, 0.5661], ["C", 0.6599, 0.1643, 0.5647], ["C", 0.8338, 0.5015, 0.5655], ["C", 0.997, 0.8329, 0.565], ["C", 0.9956, 0.3289, 0.5652], ["Si", 0.1686, 0.6677, 0.5245], ["Si", 0.3313, 0.9994, 0.5259], ["Si", 0.1666, 0.1669, 0.5256], ["Si", 0.3339, 0.5003, 0.5259], ["Si", 0.501, 0.8344, 0.5264], ["Si", 0.5003, 0.3337, 0.5248], ["Si", 0.6659, 0.6673, 0.5252], ["Si", 0.8333, 0.9993, 0.5261], ["Si", 0.6644, 0.1651, 0.5253], ["Si", 0.8326, 0.5003, 0.5245], ["Si", 0.9997, 0.8344, 0.5256], ["Si", 0.9994, 0.3314, 0.5246], ["C", 0.1667, 0.5, 0.512], ["C", 0.3333, 0.8333, 0.512], ["C", 0.1667, 1.0, 0.512], ["C", 0.3333, 0.3333, 0.512], ["C", 0.5, 0.6667, 0.512], ["C", 0.5, 0.1667, 0.512], ["C", 0.6667, 0.5, 0.512], ["C", 0.8333, 0.8333, 0.512], ["C", 0.6667, 1.0, 0.512], ["C", 0.8333, 0.3333, 0.512], ["C", 0.0, 0.6667, 0.512], ["C", 0.0, 0.1667, 0.512], ["Si", 0.1667, 0.5, 0.472], ["Si", 0.3333, 0.8333, 0.472], ["Si", 0.1667, 1.0, 0.472], ["Si", 0.3333, 0.3333, 0.472], ["Si", 0.5, 0.6667, 0.472], ["Si", 0.5, 0.1667, 0.472], ["Si", 0.6667, 0.5, 0.472], ["Si", 0.8333, 0.8333, 0.472], ["Si", 0.6667, 1.0, 0.472], ["Si", 0.8333, 0.3333, 0.472], ["Si", 0.0, 0.6667, 0.472], ["Si", 0.0, 0.1667, 0.472], ["C", 0.1667, 0.6667, 0.4587], ["C", 0.3333, 0.0, 0.4587], ["C", 0.1667, 0.1667, 0.4587], ["C", 0.3333, 0.5, 0.4587], ["C", 0.5, 0.8333, 0.4587], ["C", 0.5, 0.3333, 0.4587], ["C", 0.6667, 0.6667, 0.4587], ["C", 0.8333, 0.0, 0.4587], ["C", 0.6667, 0.1667, 0.4587], ["C", 0.8333, 0.5, 0.4587], ["C", 0.0, 0.8333, 0.4587], ["C", 0.0, 0.3333, 0.4587], ["Si", 0.1667, 0.6667, 0.4189], ["Si", 0.3333, 0.0, 0.4189], ["Si", 0.1667, 0.1667, 0.4189], ["Si", 0.3333, 0.5, 0.4189], ["Si", 0.5, 0.8333, 0.4189], ["Si", 0.5, 0.3333, 0.4189], ["Si", 0.6667, 0.6667, 0.4189], ["Si", 0.8333, 0.0, 0.4189], ["Si", 0.6667, 0.1667, 0.4189], ["Si", 0.8333, 0.5, 0.4189], ["Si", 0.0, 0.8333, 0.4189], ["Si", 0.0, 0.3333, 0.4189], ["C", 1.0, 0.5, 0.4057], ["C", 0.1667, 0.8333, 0.4057], ["C", 0.0, 0.0, 0.4057], ["C", 0.1667, 0.3333, 0.4057], ["C", 0.3333, 0.6667, 0.4057], ["C", 0.3333, 0.1667, 0.4057], ["C", 0.5, 0.5, 0.4057], ["C", 0.6667, 0.8333, 0.4057], ["C", 0.5, 1.0, 0.4057], ["C", 0.6667, 0.3333, 0.4057], ["C", 0.8333, 0.6667, 0.4057], ["C", 0.8333, 0.1667, 0.4057], ["Si", 1.0, 0.5, 0.3658], ["Si", 0.1667, 0.8333, 0.3658], ["Si", 0.0, 0.0, 0.3658], ["Si", 0.1667, 0.3333, 0.3658], ["Si", 0.3333, 0.6667, 0.3658], ["Si", 0.3333, 0.1667, 0.3658], ["Si", 0.5, 0.5, 0.3658], ["Si", 0.6667, 0.8333, 0.3658], ["Si", 0.5, 1.0, 0.3658], ["Si", 0.6667, 0.3333, 0.3658], ["Si", 0.8333, 0.6667, 0.3658], ["Si", 0.8333, 0.1667, 0.3658], ["C", 0.1667, 0.6667, 0.3525], ["C", 0.3333, 0.0, 0.3525], ["C", 0.1667, 0.1667, 0.3525], ["C", 0.3333, 0.5, 0.3525], ["C", 0.5, 0.8333, 0.3525], ["C", 0.5, 0.3333, 0.3525], ["C", 0.6667, 0.6667, 0.3525], ["C", 0.8333, 0.0, 0.3525], ["C", 0.6667, 0.1667, 0.3525], ["C", 0.8333, 0.5, 0.3525], ["C", 0.0, 0.8333, 0.3525], ["C", 0.0, 0.3333, 0.3525], ["H", 0.1667, 0.6667, 0.3299], ["H", 0.3333, 0.0, 0.3299], ["H", 0.1667, 0.1667, 0.3299], ["H", 0.3333, 0.5, 0.3299], ["H", 0.5, 0.8333, 0.3299], ["H", 0.5, 0.3333, 0.3299], ["H", 0.6667, 0.6667, 0.3299], ["H", 0.8333, 0.0, 0.3299], ["H", 0.6667, 0.1667, 0.3299], ["H", 0.8333, 0.5, 0.3299], ["H", 0.0, 0.8333, 0.3299], ["H", 0.0, 0.3333, 0.3299], ["Si", 0.9994, 0.5023, 0.9999], ["Si", 0.174, 0.8326, 0.9989], ["Si", 0.0008, 0.9992, 0.9977], ["Si", 0.1657, 0.3296, 0.9996], ["Si", 0.3338, 0.6659, 0.9986], ["Si", 0.3348, 0.1652, 0.0016], ["Si", 0.4976, 0.4928, 0.0007], ["Si", 0.6672, 0.8339, 0.9994], ["Si", 0.5047, 0.0002, 0.0015], ["Si", 0.6736, 0.3405, 0.0013], ["Si", 0.8339, 0.6682, 0.0001], ["Si", 0.8347, 0.1707, 0.9978], ["C", 0.1685, 0.6646, 0.0129], ["C", 0.3368, 0.9998, 0.0138], ["C", 0.1664, 0.1651, 0.0132], ["C", 0.3327, 0.4986, 0.0124], ["C", 0.4994, 0.8307, 0.0134], ["C", 0.502, 0.332, 0.0144], ["C", 0.665, 0.6644, 0.0126], ["C", 0.8349, 0.0018, 0.0122], ["C", 0.6696, 0.1697, 0.0133], ["C", 0.8377, 0.5053, 0.0144], ["C", 0.0034, 0.8338, 0.012], ["C", 0.0018, 0.3354, 0.0122], ["Si", 0.167, 0.6662, 0.0528], ["Si", 0.3337, 0.9998, 0.0533], ["Si", 0.1658, 0.1661, 0.0529], ["Si", 0.3329, 0.5, 0.0528], ["Si", 0.4996, 0.8325, 0.0531], ["Si", 0.5004, 0.3331, 0.0537], ["Si", 0.6665, 0.6664, 0.0528], ["Si", 0.8338, 0.0006, 0.0522], ["Si", 0.6674, 0.167, 0.053], ["Si", 0.8345, 0.5014, 0.0536], ["Si", 0.0006, 0.8336, 0.0524], ["Si", 0.0003, 0.3335, 0.0526], ["C", 0.1667, 0.5, 0.0663], ["C", 0.3333, 0.8333, 0.0663], ["C", 0.1667, 1.0, 0.0663], ["C", 0.3333, 0.3333, 0.0663], ["C", 0.5, 0.6667, 0.0663], ["C", 0.5, 0.1667, 0.0663], ["C", 0.6667, 0.5, 0.0663], ["C", 0.8333, 0.8333, 0.0663], ["C", 0.6667, 1.0, 0.0663], ["C", 0.8333, 0.3333, 0.0663], ["C", 0.0, 0.6667, 0.0663], ["C", 0.0, 0.1667, 0.0663], ["Si", 0.1667, 0.5, 0.1063], ["Si", 0.3333, 0.8333, 0.1063], ["Si", 0.1667, 1.0, 0.1063], ["Si", 0.3333, 0.3333, 0.1063], ["Si", 0.5, 0.6667, 0.1063], ["Si", 0.5, 0.1667, 0.1063], ["Si", 0.6667, 0.5, 0.1063], ["Si", 0.8333, 0.8333, 0.1063], ["Si", 0.6667, 1.0, 0.1063], ["Si", 0.8333, 0.3333, 0.1063], ["Si", 0.0, 0.6667, 0.1063], ["Si", 0.0, 0.1667, 0.1063], ["C", 0.1667, 0.6667, 0.1196], ["C", 0.3333, 0.0, 0.1196], ["C", 0.1667, 0.1667, 0.1196], ["C", 0.3333, 0.5, 0.1196], ["C", 0.5, 0.8333, 0.1196], ["C", 0.5, 0.3333, 0.1196], ["C", 0.6667, 0.6667, 0.1196], ["C", 0.8333, 0.0, 0.1196], ["C", 0.6667, 0.1667, 0.1196], ["C", 0.8333, 0.5, 0.1196], ["C", 0.0, 0.8333, 0.1196], ["C", 0.0, 0.3333, 0.1196], ["Si", 0.1667, 0.6667, 0.1594], ["Si", 0.3333, 0.0, 0.1594], ["Si", 0.1667, 0.1667, 0.1594], ["Si", 0.3333, 0.5, 0.1594], ["Si", 0.5, 0.8333, 0.1594], ["Si", 0.5, 0.3333, 0.1594], ["Si", 0.6667, 0.6667, 0.1594], ["Si", 0.8333, 0.0, 0.1594], ["Si", 0.6667, 0.1667, 0.1594], ["Si", 0.8333, 0.5, 0.1594], ["Si", 0.0, 0.8333, 0.1594], ["Si", 0.0, 0.3333, 0.1594], ["C", 1.0, 0.5, 0.1726], ["C", 0.1667, 0.8333, 0.1726], ["C", 0.0, 0.0, 0.1726], ["C", 0.1667, 0.3333, 0.1726], ["C", 0.3333, 0.6667, 0.1726], ["C", 0.3333, 0.1667, 0.1726], ["C", 0.5, 0.5, 0.1726], ["C", 0.6667, 0.8333, 0.1726], ["C", 0.5, 1.0, 0.1726], ["C", 0.6667, 0.3333, 0.1726], ["C", 0.8333, 0.6667, 0.1726], ["C", 0.8333, 0.1667, 0.1726], ["Si", 1.0, 0.5, 0.2125], ["Si", 0.1667, 0.8333, 0.2125], ["Si", 0.0, 0.0, 0.2125], ["Si", 0.1667, 0.3333, 0.2125], ["Si", 0.3333, 0.6667, 0.2125], ["Si", 0.3333, 0.1667, 0.2125], ["Si", 0.5, 0.5, 0.2125], ["Si", 0.6667, 0.8333, 0.2125], ["Si", 0.5, 1.0, 0.2125], ["Si", 0.6667, 0.3333, 0.2125], ["Si", 0.8333, 0.6667, 0.2125], ["Si", 0.8333, 0.1667, 0.2125], ["C", 0.1667, 0.6667, 0.2258], ["C", 0.3333, 0.0, 0.2258], ["C", 0.1667, 0.1667, 0.2258], ["C", 0.3333, 0.5, 0.2258], ["C", 0.5, 0.8333, 0.2258], ["C", 0.5, 0.3333, 0.2258], ["C", 0.6667, 0.6667, 0.2258], ["C", 0.8333, 0.0, 0.2258], ["C", 0.6667, 0.1667, 0.2258], ["C", 0.8333, 0.5, 0.2258], ["C", 0.0, 0.8333, 0.2258], ["C", 0.0, 0.3333, 0.2258], ["H", 0.1667, 0.6667, 0.2484], ["H", 0.3333, 0.0, 0.2484], ["H", 0.1667, 0.1667, 0.2484], ["H", 0.3333, 0.5, 0.2484], ["H", 0.5, 0.8333, 0.2484], ["H", 0.5, 0.3333, 0.2484], ["H", 0.6667, 0.6667, 0.2484], ["H", 0.8333, 0.0, 0.2484], ["H", 0.6667, 0.1667, 0.2484], ["H", 0.8333, 0.5, 0.2484], ["H", 0.0, 0.8333, 0.2484], ["H", 0.0, 0.3333, 0.2484], ["O", 0.9865, 0.5092, 0.9647], ["Ti", 0.5345, 0.3531, 0.634], ["O", 0.4777, 0.4623, 0.9659], ["O", 0.8262, 0.5211, 0.8529], ["O", 0.99, 0.0435, 0.8879], ["O", 0.4617, 0.9788, 0.8279], ["O", 0.3352, 0.6685, 0.963], ["Sr", 0.7458, 0.5921, 0.7071], ["Sr", 0.345, 0.6629, 0.7887], ["O", 0.5094, 0.4964, 0.614], ["Ti", 0.7631, 0.8136, 0.8121], ["Ti", 0.7016, 0.9179, 0.7528], ["Sr", 0.0201, 0.4632, 0.8414], ["O", 0.0029, 0.9976, 0.9635], ["O", 0.1904, 0.838, 0.7982], ["O", 0.2701, 0.679, 0.8409], ["O", 0.7862, 0.9626, 0.7887], ["O", 0.3541, 0.8359, 0.6896], ["O", 0.3631, 0.2088, 0.6114], ["O", 0.8136, 0.6628, 0.612], ["O", 0.8904, 0.6075, 0.7602], ["Sr", 0.7216, 0.1778, 0.704], ["O", 0.0353, 0.3241, 0.8833], ["Ti", 0.204, 0.8366, 0.7049], ["O", 0.3375, 0.1712, 0.9671], ["O", 0.7883, 0.9019, 0.845], ["O", 0.7053, 0.781, 0.731], ["Ti", 0.3232, 0.3211, 0.9436], ["Sr", 0.3176, 0.5046, 0.6457], ["O", 0.4614, 0.1174, 0.7185], ["Sr", 0.9581, 0.1586, 0.643], ["O", 0.1901, 0.9956, 0.6916], ["Ti", 0.7042, 0.6949, 0.6433], ["O", 0.6611, 0.8307, 0.9655], ["O", 0.7733, 0.031, 0.6778], ["O", 0.9212, 0.3733, 0.672], ["O", 0.3255, 0.197, 0.9152], ["Sr", 0.5424, 0.7711, 0.8648], ["Ti", 0.0296, 0.794, 0.774], ["Sr", 0.9283, 0.969, 0.7037], ["Sr", 0.13, 0.4751, 0.9292], ["O", 0.1263, 0.7812, 0.6124], ["O", 0.8525, 0.7766, 0.6674], ["O", 0.4175, 0.2397, 0.6653], ["O", 0.927, 0.3914, 0.7314], ["O", 0.3391, 0.4491, 0.9159], ["O", 0.4329, 0.2958, 0.7796], ["Ti", 0.3878, 0.3655, 0.7486], ["Ti", 0.3629, 0.1882, 0.7025], ["O", 0.0419, 0.6596, 0.6924], ["O", 0.5191, 0.3354, 0.8591], ["Sr", 0.9435, 0.8032, 0.8662], ["O", 0.6934, 0.3688, 0.9677], ["O", 0.7009, 0.4222, 0.9138], ["O", 0.555, 0.6793, 0.6655], ["Sr", 0.2553, 0.2762, 0.8761], ["Ti", 0.8541, 0.5386, 0.9424], ["Sr", 0.7163, 0.1101, 0.8166], ["Ti", 0.4285, 0.8458, 0.9407], ["O", 0.6796, 0.8197, 0.6145], ["O", 0.5168, 0.9958, 0.9666], ["O", 0.0202, 0.9417, 0.7621], ["O", 0.9689, 0.6579, 0.9157], ["Ti", 0.6802, 0.4761, 0.8775], ["O", 0.8019, 0.1557, 0.6123], ["O", 0.7275, 0.1032, 0.8702], ["Sr", 0.3923, 0.0374, 0.7673], ["O", 0.6699, 0.4976, 0.6573], ["O", 0.2008, 0.833, 0.9657], ["O", 0.4695, 0.0085, 0.614], ["O", 0.3402, 0.6776, 0.6143], ["O", 0.1527, 0.3367, 0.6134], ["Sr", 0.0359, 0.1725, 0.7741], ["O", 0.894, 0.7512, 0.8084], ["O", 0.027, 0.0099, 0.6143], ["O", 0.8238, 0.6625, 0.9646], ["Sr", 0.2367, 0.9969, 0.6385], ["O", 0.0712, 0.4855, 0.788], ["Ti", 0.9169, 0.1423, 0.8673], ["O", 0.8377, 0.1863, 0.9641], ["Sr", 0.6014, 0.6432, 0.9322], ["O", 0.3551, 0.5118, 0.7544], ["O", 0.2349, 0.207, 0.7311], ["Sr", 0.5577, 0.9058, 0.6461], ["O", 0.8352, 0.0884, 0.7387], ["Sr", 0.6416, 0.4578, 0.8088], ["Ti", 0.0397, 0.4822, 0.6988], ["O", 0.5421, 0.8224, 0.915], ["O", 0.974, 0.2081, 0.8304], ["Sr", 0.5373, 0.1913, 0.9383], ["O", 0.2122, 0.9226, 0.8604], ["O", 0.7629, 0.3246, 0.7893], ["O", 0.5188, 0.8849, 0.7573], ["O", 0.1833, 0.8199, 0.7433], ["Sr", 0.4743, 0.0923, 0.8744], ["Sr", 0.4436, 0.6821, 0.7119], ["Sr", 0.142, 0.9368, 0.9301], ["O", 0.5774, 0.6691, 0.8127], ["Sr", 0.8289, 0.017, 0.9343], ["O", 0.3726, 0.9372, 0.9164], ["Sr", 0.934, 0.5765, 0.6405], ["Ti", 0.9157, 0.4492, 0.7678], ["O", 0.2087, 0.4944, 0.693], ["Ti", 0.271, 0.848, 0.8331], ["O", 0.6693, 0.3392, 0.6125], ["O", 0.6723, 0.6409, 0.8816], ["O", 0.5012, 0.3952, 0.7176], ["O", 0.1728, 0.3245, 0.9641]]}, "structure_after_r2scan": {"lattice_angstrom": [[9.228, 5.328, 0.0], [-9.228, 5.328, 0.0], [0.0, 0.0, 47.388]], "sites_fractional": [["Si", 0.0011, 0.498, 0.5697], ["Si", 0.1545, 0.8209, 0.5793], ["Si", 0.0046, 0.001, 0.5803], ["Si", 0.1635, 0.3321, 0.5792], ["Si", 0.3369, 0.6688, 0.5805], ["Si", 0.3349, 0.1726, 0.5774], ["Si", 0.5004, 0.4992, 0.5779], ["Si", 0.669, 0.832, 0.5799], ["Si", 0.4908, 0.0007, 0.5806], ["Si", 0.6653, 0.3292, 0.5772], ["Si", 0.8294, 0.6693, 0.578], ["Si", 0.8221, 0.1606, 0.5788], ["C", 0.1693, 0.6647, 0.5645], ["C", 0.3237, 0.9961, 0.5662], ["C", 0.1667, 0.1689, 0.5651], ["C", 0.3326, 0.4996, 0.5663], ["C", 0.5017, 0.8363, 0.5669], ["C", 0.503, 0.3357, 0.564], ["C", 0.6634, 0.6655, 0.5647], ["C", 0.8345, 0.999, 0.5662], ["C", 0.6597, 0.1632, 0.5646], ["C", 0.8333, 0.5006, 0.5655], ["C", 0.9964, 0.8316, 0.565], ["C", 0.995, 0.3282, 0.5649], ["Si", 0.1684, 0.6673, 0.5244], ["Si", 0.3309, 0.9991, 0.526], ["Si", 0.1666, 0.1668, 0.5255], ["Si", 0.3339, 0.5, 0.5259], ["Si", 0.501, 0.8342, 0.5264], ["Si", 0.5001, 0.3334, 0.5247], ["Si", 0.6659, 0.6672, 0.5252], ["Si", 0.8332, 0.9992, 0.5261], ["Si", 0.6643, 0.1648, 0.5253], ["Si", 0.8328, 0.5002, 0.5243], ["Si", 0.9995, 0.8341, 0.5255], ["Si", 0.9992, 0.3315, 0.5244], ["C", 0.1667, 0.5, 0.512], ["C", 0.3333, 0.8333, 0.512], ["C", 0.1667, 1.0, 0.512], ["C", 0.3333, 0.3333, 0.512], ["C", 0.5, 0.6667, 0.512], ["C", 0.5, 0.1667, 0.512], ["C", 0.6667, 0.5, 0.512], ["C", 0.8333, 0.8333, 0.512], ["C", 0.6667, 1.0, 0.512], ["C", 0.8333, 0.3333, 0.512], ["C", 0.0, 0.6667, 0.512], ["C", 0.0, 0.1667, 0.512], ["Si", 0.1667, 0.5, 0.472], ["Si", 0.3333, 0.8333, 0.472], ["Si", 0.1667, 1.0, 0.472], ["Si", 0.3333, 0.3333, 0.472], ["Si", 0.5, 0.6667, 0.472], ["Si", 0.5, 0.1667, 0.472], ["Si", 0.6667, 0.5, 0.472], ["Si", 0.8333, 0.8333, 0.472], ["Si", 0.6667, 1.0, 0.472], ["Si", 0.8333, 0.3333, 0.472], ["Si", 0.0, 0.6667, 0.472], ["Si", 0.0, 0.1667, 0.472], ["C", 0.1667, 0.6667, 0.4587], ["C", 0.3333, 0.0, 0.4587], ["C", 0.1667, 0.1667, 0.4587], ["C", 0.3333, 0.5, 0.4587], ["C", 0.5, 0.8333, 0.4587], ["C", 0.5, 0.3333, 0.4587], ["C", 0.6667, 0.6667, 0.4587], ["C", 0.8333, 0.0, 0.4587], ["C", 0.6667, 0.1667, 0.4587], ["C", 0.8333, 0.5, 0.4587], ["C", 0.0, 0.8333, 0.4587], ["C", 0.0, 0.3333, 0.4587], ["Si", 0.1667, 0.6667, 0.4189], ["Si", 0.3333, 0.0, 0.4189], ["Si", 0.1667, 0.1667, 0.4189], ["Si", 0.3333, 0.5, 0.4189], ["Si", 0.5, 0.8333, 0.4189], ["Si", 0.5, 0.3333, 0.4189], ["Si", 0.6667, 0.6667, 0.4189], ["Si", 0.8333, 0.0, 0.4189], ["Si", 0.6667, 0.1667, 0.4189], ["Si", 0.8333, 0.5, 0.4189], ["Si", 0.0, 0.8333, 0.4189], ["Si", 0.0, 0.3333, 0.4189], ["C", 1.0, 0.5, 0.4057], ["C", 0.1667, 0.8333, 0.4057], ["C", 0.0, 0.0, 0.4057], ["C", 0.1667, 0.3333, 0.4057], ["C", 0.3333, 0.6667, 0.4057], ["C", 0.3333, 0.1667, 0.4057], ["C", 0.5, 0.5, 0.4057], ["C", 0.6667, 0.8333, 0.4057], ["C", 0.5, 1.0, 0.4057], ["C", 0.6667, 0.3333, 0.4057], ["C", 0.8333, 0.6667, 0.4057], ["C", 0.8333, 0.1667, 0.4057], ["Si", 1.0, 0.5, 0.3658], ["Si", 0.1667, 0.8333, 0.3658], ["Si", 0.0, 0.0, 0.3658], ["Si", 0.1667, 0.3333, 0.3658], ["Si", 0.3333, 0.6667, 0.3658], ["Si", 0.3333, 0.1667, 0.3658], ["Si", 0.5, 0.5, 0.3658], ["Si", 0.6667, 0.8333, 0.3658], ["Si", 0.5, 1.0, 0.3658], ["Si", 0.6667, 0.3333, 0.3658], ["Si", 0.8333, 0.6667, 0.3658], ["Si", 0.8333, 0.1667, 0.3658], ["C", 0.1667, 0.6667, 0.3525], ["C", 0.3333, 0.0, 0.3525], ["C", 0.1667, 0.1667, 0.3525], ["C", 0.3333, 0.5, 0.3525], ["C", 0.5, 0.8333, 0.3525], ["C", 0.5, 0.3333, 0.3525], ["C", 0.6667, 0.6667, 0.3525], ["C", 0.8333, 0.0, 0.3525], ["C", 0.6667, 0.1667, 0.3525], ["C", 0.8333, 0.5, 0.3525], ["C", 0.0, 0.8333, 0.3525], ["C", 0.0, 0.3333, 0.3525], ["H", 0.1667, 0.6667, 0.3299], ["H", 0.3333, 0.0, 0.3299], ["H", 0.1667, 0.1667, 0.3299], ["H", 0.3333, 0.5, 0.3299], ["H", 0.5, 0.8333, 0.3299], ["H", 0.5, 0.3333, 0.3299], ["H", 0.6667, 0.6667, 0.3299], ["H", 0.8333, 0.0, 0.3299], ["H", 0.6667, 0.1667, 0.3299], ["H", 0.8333, 0.5, 0.3299], ["H", 0.0, 0.8333, 0.3299], ["H", 0.0, 0.3333, 0.3299], ["Si", 0.9983, 0.5034, 0.0001], ["Si", 0.1751, 0.8326, 0.9987], ["Si", 0.0006, 0.9999, 0.998], ["Si", 0.1656, 0.33, 0.0002], ["Si", 0.3334, 0.6654, 0.9991], ["Si", 0.334, 0.1652, 0.0016], ["Si", 0.4972, 0.4929, 0.001], ["Si", 0.6677, 0.8341, 0.9998], ["Si", 0.5045, 0.0004, 0.0016], ["Si", 0.673, 0.3408, 0.0013], ["Si", 0.8329, 0.6685, 0.0004], ["Si", 0.8348, 0.1716, 0.9981], ["C", 0.1681, 0.665, 0.013], ["C", 0.3364, 0.9999, 0.0136], ["C", 0.1662, 0.1653, 0.0134], ["C", 0.3327, 0.4987, 0.0126], ["C", 0.4995, 0.8312, 0.0134], ["C", 0.5015, 0.3317, 0.0143], ["C", 0.6645, 0.6644, 0.0128], ["C", 0.835, 0.0025, 0.0123], ["C", 0.6692, 0.1699, 0.0131], ["C", 0.8366, 0.5053, 0.0145], ["C", 0.004, 0.834, 0.0116], ["C", 0.0016, 0.3364, 0.0122], ["Si", 0.1668, 0.6662, 0.0529], ["Si", 0.3336, 0.9998, 0.0532], ["Si", 0.1658, 0.166, 0.0531], ["Si", 0.333, 0.5, 0.0529], ["Si", 0.4996, 0.8326, 0.0531], ["Si", 0.5003, 0.3329, 0.0536], ["Si", 0.6662, 0.666, 0.053], ["Si", 0.8338, 0.0008, 0.0523], ["Si", 0.6672, 0.1671, 0.053], ["Si", 0.8342, 0.5013, 0.0537], ["Si", 0.0009, 0.8334, 0.0523], ["Si", 0.0003, 0.3337, 0.0526], ["C", 0.1667, 0.5, 0.0663], ["C", 0.3333, 0.8333, 0.0663], ["C", 0.1667, 1.0, 0.0663], ["C", 0.3333, 0.3333, 0.0663], ["C", 0.5, 0.6667, 0.0663], ["C", 0.5, 0.1667, 0.0663], ["C", 0.6667, 0.5, 0.0663], ["C", 0.8333, 0.8333, 0.0663], ["C", 0.6667, 1.0, 0.0663], ["C", 0.8333, 0.3333, 0.0663], ["C", 0.0, 0.6667, 0.0663], ["C", 0.0, 0.1667, 0.0663], ["Si", 0.1667, 0.5, 0.1063], ["Si", 0.3333, 0.8333, 0.1063], ["Si", 0.1667, 1.0, 0.1063], ["Si", 0.3333, 0.3333, 0.1063], ["Si", 0.5, 0.6667, 0.1063], ["Si", 0.5, 0.1667, 0.1063], ["Si", 0.6667, 0.5, 0.1063], ["Si", 0.8333, 0.8333, 0.1063], ["Si", 0.6667, 1.0, 0.1063], ["Si", 0.8333, 0.3333, 0.1063], ["Si", 0.0, 0.6667, 0.1063], ["Si", 0.0, 0.1667, 0.1063], ["C", 0.1667, 0.6667, 0.1196], ["C", 0.3333, 0.0, 0.1196], ["C", 0.1667, 0.1667, 0.1196], ["C", 0.3333, 0.5, 0.1196], ["C", 0.5, 0.8333, 0.1196], ["C", 0.5, 0.3333, 0.1196], ["C", 0.6667, 0.6667, 0.1196], ["C", 0.8333, 0.0, 0.1196], ["C", 0.6667, 0.1667, 0.1196], ["C", 0.8333, 0.5, 0.1196], ["C", 0.0, 0.8333, 0.1196], ["C", 0.0, 0.3333, 0.1196], ["Si", 0.1667, 0.6667, 0.1594], ["Si", 0.3333, 0.0, 0.1594], ["Si", 0.1667, 0.1667, 0.1594], ["Si", 0.3333, 0.5, 0.1594], ["Si", 0.5, 0.8333, 0.1594], ["Si", 0.5, 0.3333, 0.1594], ["Si", 0.6667, 0.6667, 0.1594], ["Si", 0.8333, 0.0, 0.1594], ["Si", 0.6667, 0.1667, 0.1594], ["Si", 0.8333, 0.5, 0.1594], ["Si", 0.0, 0.8333, 0.1594], ["Si", 0.0, 0.3333, 0.1594], ["C", 1.0, 0.5, 0.1726], ["C", 0.1667, 0.8333, 0.1726], ["C", 0.0, 0.0, 0.1726], ["C", 0.1667, 0.3333, 0.1726], ["C", 0.3333, 0.6667, 0.1726], ["C", 0.3333, 0.1667, 0.1726], ["C", 0.5, 0.5, 0.1726], ["C", 0.6667, 0.8333, 0.1726], ["C", 0.5, 1.0, 0.1726], ["C", 0.6667, 0.3333, 0.1726], ["C", 0.8333, 0.6667, 0.1726], ["C", 0.8333, 0.1667, 0.1726], ["Si", 1.0, 0.5, 0.2125], ["Si", 0.1667, 0.8333, 0.2125], ["Si", 0.0, 0.0, 0.2125], ["Si", 0.1667, 0.3333, 0.2125], ["Si", 0.3333, 0.6667, 0.2125], ["Si", 0.3333, 0.1667, 0.2125], ["Si", 0.5, 0.5, 0.2125], ["Si", 0.6667, 0.8333, 0.2125], ["Si", 0.5, 1.0, 0.2125], ["Si", 0.6667, 0.3333, 0.2125], ["Si", 0.8333, 0.6667, 0.2125], ["Si", 0.8333, 0.1667, 0.2125], ["C", 0.1667, 0.6667, 0.2258], ["C", 0.3333, 0.0, 0.2258], ["C", 0.1667, 0.1667, 0.2258], ["C", 0.3333, 0.5, 0.2258], ["C", 0.5, 0.8333, 0.2258], ["C", 0.5, 0.3333, 0.2258], ["C", 0.6667, 0.6667, 0.2258], ["C", 0.8333, 0.0, 0.2258], ["C", 0.6667, 0.1667, 0.2258], ["C", 0.8333, 0.5, 0.2258], ["C", 0.0, 0.8333, 0.2258], ["C", 0.0, 0.3333, 0.2258], ["H", 0.1667, 0.6667, 0.2484], ["H", 0.3333, 0.0, 0.2484], ["H", 0.1667, 0.1667, 0.2484], ["H", 0.3333, 0.5, 0.2484], ["H", 0.5, 0.8333, 0.2484], ["H", 0.5, 0.3333, 0.2484], ["H", 0.6667, 0.6667, 0.2484], ["H", 0.8333, 0.0, 0.2484], ["H", 0.6667, 0.1667, 0.2484], ["H", 0.8333, 0.5, 0.2484], ["H", 0.0, 0.8333, 0.2484], ["H", 0.0, 0.3333, 0.2484], ["O", 0.9846, 0.515, 0.9649], ["Ti", 0.5316, 0.3476, 0.6332], ["O", 0.4755, 0.4609, 0.9661], ["O", 0.8206, 0.5301, 0.8534], ["O", 0.9839, 0.0511, 0.8883], ["O", 0.4569, 0.9935, 0.8265], ["O", 0.3331, 0.6659, 0.9635], ["Sr", 0.7377, 0.5801, 0.7064], ["Sr", 0.3434, 0.6601, 0.7892], ["O", 0.5102, 0.4947, 0.6138], ["Ti", 0.7596, 0.813, 0.8112], ["Ti", 0.6915, 0.9057, 0.7526], ["Sr", 0.0158, 0.4737, 0.8421], ["O", 0.0027, 0.0009, 0.9638], ["O", 0.1832, 0.8591, 0.7975], ["O", 0.2668, 0.6923, 0.8395], ["O", 0.7849, 0.9638, 0.7877], ["O", 0.3526, 0.8287, 0.6912], ["O", 0.3609, 0.207, 0.6114], ["O", 0.8119, 0.6592, 0.612], ["O", 0.8869, 0.6042, 0.7575], ["Sr", 0.717, 0.169, 0.703], ["O", 0.0249, 0.333, 0.8845], ["Ti", 0.2007, 0.8308, 0.7051], ["O", 0.3346, 0.1696, 0.967], ["O", 0.7861, 0.9013, 0.844], ["O", 0.6891, 0.7642, 0.7312], ["Ti", 0.3211, 0.3203, 0.9444], ["Sr", 0.3151, 0.4967, 0.6446], ["O", 0.4659, 0.1234, 0.7181], ["Sr", 0.9554, 0.1513, 0.6422], ["O", 0.1886, 0.9907, 0.6916], ["Ti", 0.6986, 0.6867, 0.6425], ["O", 0.6652, 0.8308, 0.9659], ["O", 0.7675, 0.0216, 0.6767], ["O", 0.91, 0.3676, 0.6732], ["O", 0.3249, 0.2004, 0.9146], ["Sr", 0.5469, 0.7906, 0.8665], ["Ti", 0.0215, 0.7921, 0.7721], ["Sr", 0.9132, 0.9511, 0.7023], ["Sr", 0.1232, 0.4704, 0.9308], ["O", 0.1255, 0.7786, 0.6125], ["O", 0.8467, 0.7639, 0.6673], ["O", 0.4143, 0.2361, 0.6654], ["O", 0.9374, 0.3795, 0.7331], ["O", 0.3316, 0.4487, 0.9166], ["O", 0.4451, 0.2979, 0.7785], ["Ti", 0.3837, 0.3596, 0.7489], ["Ti", 0.3588, 0.184, 0.7023], ["O", 0.0406, 0.6522, 0.6931], ["O", 0.5144, 0.3478, 0.8589], ["Sr", 0.9388, 0.81, 0.8678], ["O", 0.6931, 0.3704, 0.9675], ["O", 0.6937, 0.4232, 0.9135], ["O", 0.5502, 0.6708, 0.6654], ["Sr", 0.2533, 0.2866, 0.8771], ["Ti", 0.8484, 0.5404, 0.9429], ["Sr", 0.7143, 0.1096, 0.8165], ["Ti", 0.4072, 0.8467, 0.9418], ["O", 0.6779, 0.8168, 0.6146], ["O", 0.5151, 0.9963, 0.9664], ["O", 0.9988, 0.9285, 0.7579], ["O", 0.9589, 0.664, 0.9157], ["Ti", 0.675, 0.4852, 0.8782], ["O", 0.8039, 0.1594, 0.6121], ["O", 0.7159, 0.0978, 0.8703], ["Sr", 0.3926, 0.0387, 0.767], ["O", 0.6654, 0.4898, 0.6572], ["O", 0.208, 0.8337, 0.9652], ["O", 0.4704, 0.0081, 0.6141], ["O", 0.3394, 0.6748, 0.6144], ["O", 0.1472, 0.3331, 0.613], ["Sr", 0.0285, 0.1709, 0.7678], ["O", 0.8843, 0.7445, 0.8059], ["O", 0.0267, 0.0071, 0.6141], ["O", 0.8208, 0.664, 0.9649], ["Sr", 0.2337, 0.9938, 0.6381], ["O", 0.0705, 0.5079, 0.789], ["Ti", 0.9112, 0.1524, 0.8686], ["O", 0.838, 0.1895, 0.9642], ["Sr", 0.5852, 0.6451, 0.9329], ["O", 0.3308, 0.4915, 0.7557], ["O", 0.2324, 0.1948, 0.7331], ["Sr", 0.5494, 0.8951, 0.6456], ["O", 0.821, 0.0721, 0.7364], ["Sr", 0.6425, 0.4603, 0.8097], ["Ti", 0.0352, 0.4733, 0.6993], ["O", 0.5218, 0.82, 0.9162], ["O", 0.9667, 0.217, 0.832], ["Sr", 0.5371, 0.1928, 0.9385], ["O", 0.2071, 0.9312, 0.8594], ["O", 0.7664, 0.3269, 0.7897], ["O", 0.5108, 0.8768, 0.7577], ["O", 0.1814, 0.8199, 0.7434], ["Sr", 0.4635, 0.1018, 0.8744], ["Sr", 0.434, 0.6643, 0.7115], ["Sr", 0.1392, 0.9417, 0.9312], ["O", 0.5733, 0.6707, 0.8111], ["Sr", 0.8246, 0.0164, 0.9356], ["O", 0.3652, 0.9454, 0.9161], ["Sr", 0.9308, 0.5728, 0.6402], ["Ti", 0.9157, 0.4518, 0.7677], ["O", 0.2002, 0.4799, 0.6916], ["Ti", 0.2668, 0.8609, 0.8316], ["O", 0.6695, 0.3387, 0.6122], ["O", 0.6683, 0.6508, 0.8828], ["O", 0.4888, 0.3975, 0.7164], ["O", 0.1715, 0.3237, 0.9646]]}, "definitions": "The barrier for holes is the channel's valence edge less the insulator's, and that for electrons is the insulator's conduction edge less the channel's. By our own rule, the glass's valence edge passes over one filled level for every 20 anions, which in oxides usually puts it 0.2 to 0.7 eV under the highest, and with nitrogen can put it further. Its conduction edge passes over up to as many empty levels that are spread over fewer than ten atoms.", "run_times": ["r²SCAN and HSE06 on the channel's crystal (8 atoms): 8 s on 16 vCPUs (Intel Xeon).", "melt, quench and vibrations of the glass with PET-MAD, 6 runs (103 atoms): 1,849 to 2,406 s each on 4 vCPUs (AMD EPYC).", "r²SCAN relaxation of the glass in the DFT code, 6 runs (103 atoms): 170 to 1,278 s each on 16 vCPUs (AMD EPYC, Intel Xeon).", "levels of the glass in the DFT code, once with HSE06 and twice with dielectric-dependent PBE0, 6 runs (103 atoms): 339 to 687 s each on 16 vCPUs (AMD EPYC, Intel Xeon).", "melt and quench of the insulator on the channel with PET-MAD, 10 runs (276 atoms): 1,218 to 10,679 s each on 16 vCPUs (AMD EPYC).", "r²SCAN relaxation of the stack in the DFT code, 10 runs (372 atoms): 248 to 856 s each on 16 vCPUs (AMD EPYC, Intel Xeon)."]}